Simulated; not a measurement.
{"formula": "Rb4PdO2", "space_group": "R-3m", "property": "band gap", "method": {"name": "HSE06, without phonons or spin–orbit coupling, but for the values that name the coupling", "program": "dft", "known_error": "We have no test on such crystals, and in our tests on nine compounds of Pd, Pt or Ir without moments, none an oxide, fluoride or chloride, HSE06 missed the measured gap by 0.3 eV on average, either way."}, "notes": ["Coordinates of k are in the reciprocal axes of the conventional cell."], "values": {"band_gap_eV": 2.3, "gap_type": "indirect", "valence_top_at": "zone-boundary point k = (0.5, 0, 0.5)", "conduction_bottom_at": "Γ", "least_direct_gap_eV": 2.38, "least_direct_gap_at": "Γ", "band_gap_with_spin_orbit_eV": 2.25}, "structure": {"cell": {"a": 5.06, "c": 22.637}, "sites": [["Rb", "6c", 0, 0, 0.2111], ["Rb", "6c", 0, 0, 0.3911], ["Pd", "3a", 0, 0, 0], ["O", "6c", 0, 0, 0.0926]], "relaxed_in": "r²SCAN+rVV10", "starting_structure": "a calculated one from the Alexandria database"}, "ground_state": {"method": "r²SCAN+rVV10", "program": "dft", "energy_above_hull_meV_per_atom": 54, "band_gap_eV": 1.27, "magnetic_order": "none"}, "notes_on_the_results": {"notes": ["The gap with spin–orbit coupling is HSE06's, less the 0.05 eV that the coupling takes from the gap in r²SCAN on this structure."]}, "run_times": {"this_property": ["HSE06 single point with band energies (7 atoms, 108 k-points, bands at 2 k-points): 27 s on 16 vCPUs (Intel Xeon).", "r²SCAN single point, 2 runs (7 atoms): 8 s (64 k-points) and 10 s (256 k-points) on 4 vCPUs (Intel Xeon).", "r²SCAN single point with band energies, 2 runs (7 atoms, 64 k-points): 10 s (bands at 50 k-points) and 10 s (bands at 19 k-points) on 4 vCPUs (Intel Xeon).", "r²SCAN+SOC single point with band energies (7 atoms, 64 k-points, with a search for the band edges over many further k-points): 7 s on 16 vCPUs (Intel Xeon).", "Together these used 12 vCPU-minutes.", "Of these, the runs added for a study of the band edges with spin–orbit coupling (methods run: r²SCAN, r²SCAN+SOC) used 4.4 vCPU-minutes.", "A calculation may also rest on runs that weren't added for it."]}}